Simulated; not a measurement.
{"conductor": "W (bcc)", "boundary": "Σ3 (111)[1-10] symmetric tilt boundary", "disorientation_deg": 60.0, "guest": "C", "series": ["The resistance that guests add to the Σ3 (111)[1-10] symmetric tilt boundary of W (bcc)", "The resistance that C adds to conductors' grain boundaries"], "method": "Landauer transmission at zero bias between two semi-infinite perfect crystals, from plane-wave PAW DFT in our DFT code, in r²SCAN, PBEsol, LAK (the meta-GGA of Lebeda, Aschebrock and Kümmel) and PBEsol+SOC (with spin–orbit coupling), all on one structure. The junction's potential comes from a slab of 54 atoms, with about 15 Å or more of each crystal, k-points that span 38 Å or more, a Gaussian smearing of 0.1 eV and no search for lower electronic states. Each crystal's potential comes from a bulk run of its own. The plane waves fade out smoothly around 390 eV in r²SCAN, 390 eV in PBEsol, 570 eV in LAK and 390 eV in PBEsol+SOC. The conductance per area, G, is averaged over the electrons' energies at 300 K, with the atoms at rest, and is summed over 1,514 inequivalent k-points in r²SCAN, which the program refined. With G₁ and G₂ the perfect crystals' ballistic conductances, the specific resistance is 1/G − (1/G₁ + 1/G₂)/2, a formula that takes the arriving electrons' directions to be randomised. 1 fΩ m² is 10⁻¹⁵ Ω m². Those sizes and methods are of the cell with 5.75 guests per nm². The clean boundary has the same cutoffs, in its own repeat.", "structure_found_by": "The clean boundary is flat, ordered and at 0 K. 3,312 trials on interatomic potentials, ranked by the learned potential PET-MAD, proposed its forms. r²SCAN relaxed the best in a periodic bicrystal, whose boundaries are about 14 Å apart, and this is the lowest that ended soundly, or the simplest that ties with it. It was then set between two perfect crystals at r²SCAN's lattice, which were held at the offset of that bicrystal's grains, and r²SCAN relaxed the 20 Å between them again, in a slab with about 7 Å or more of each. At 1.44 guests per nm², a learned potential proposed the guest's sites, r²SCAN relaxed 4 of them, and the lowest sound one was taken. Each denser cell starts from that site in a smaller repeat, with no new search, so it needn't be the lowest form at its coverage, and whether it would form wasn't calculated. Every cell was relaxed as a bicrystal with guests at one of its two boundaries, whose grains could part and slide, and then between perfect crystals as the clean one was. The guests are an ordered array, and not a random one. The dilute guest had no moment over 0.1 μB, so no cell has spin.", "tests": "On 15 ordered grain boundaries in 11 conductors, 25 Å of each crystal in the slab changed the resistance by at most 0.5%. Relaxing a region about 10 Å thicker around each of those boundaries changed its resistance by at most 2%. As a second code, SIESTA with TBtrans repeated 200 of our smaller ordered boundaries in PBEsol, on the same structures and by the same formula. Of those, 95 had a guest, and 183 were drawn at random. It gave no result on 2 more. Our DFT code's whole resistance differed from SIESTA's by a median 1.3%, and by at most 20%. In seven null tests, in which the guest was the host's own atom in a shaken supercell, the resistance came within 1.5% of the clean boundary's, and our margin for a real change is twice that. Without the refined run, what the guests add in the main method moved by a median 0.2% of the clean boundary's resistance, and by at most 3%, in 51 cells of 19 cases. A null test at copper's coherent twin was then 3.6% off, so without that run the margin is 7% at a boundary that reflects under a tenth.", "lab_check": "We found no usable measurement of what a known amount of an impurity adds to a boundary's resistance. On elemental metals' clean boundaries this method missed its lab check, as in earlier studies, since real polycrystals resisted up to several times as much.", "the_dilute_site": {"about": "In r²SCAN, PBEsol and RPBE, on r²SCAN's structures, scaled to each method's lattice, at a fixed length and at 0 K. A negative energy favours the boundary over the guest's lowest site in the bulk. In 20 tests, twice the area moved such an energy by about 0.04 eV on average (3 to 6% of the mean size), and by 0.2 eV at most. The lab check above isn't of these energies.", "sort": "an added atom", "distance_from_the_boundary's_plane_A": 0.0, "segregation_energy_eV": {"r²SCAN": -3.19, "PBEsol": -3.11, "RPBE": -2.89}}, "by_coverage": [{"guests_per_nm2": 1.44, "guests'_spacing_along_their_rows_and_between_those_A": [9.0, 7.7], "doubts": ["Some of these results are doubtful; see the notes after them."], "results": {"r²SCAN": {"specific_resistance_fOhm_m2": 1.36, "conductance_per_fOhm_m2": 0.393, "perfect_crystal's_ballistic_conductance_per_fOhm_m2": 0.845, "percent_of_channels_reflected": 53.5, "program's_estimate_of_the_k_sum's_error_in_the_conductance_percent": 0.8}, "PBEsol": {"specific_resistance_fOhm_m2": 1.3, "conductance_per_fOhm_m2": 0.4201, "perfect_crystal's_ballistic_conductance_per_fOhm_m2": 0.928, "percent_of_channels_reflected": 54.7, "program's_estimate_of_the_k_sum's_error_in_the_conductance_percent": 0.8}, "LAK": {"specific_resistance_fOhm_m2": 1.56, "conductance_per_fOhm_m2": 0.3425, "perfect_crystal's_ballistic_conductance_per_fOhm_m2": 0.737, "percent_of_channels_reflected": 53.5, "program's_estimate_of_the_k_sum's_error_in_the_conductance_percent": 0.8}, "PBEsol+SOC": {"specific_resistance_fOhm_m2": 1.37, "conductance_per_fOhm_m2": 0.3799, "perfect_crystal's_ballistic_conductance_per_fOhm_m2": 0.791, "percent_of_channels_reflected": 51.9, "program's_estimate_of_the_k_sum's_error_in_the_conductance_percent": 0.8}}, "clean_boundary's_specific_resistance_fOhm_m2": {"r²SCAN": 1.47, "PBEsol": 1.41, "LAK": 1.67, "PBEsol+SOC": 1.44}, "added_resistance_fOhm_m2": {"r²SCAN": -0.11, "PBEsol": -0.11, "LAK": -0.11, "PBEsol+SOC": -0.08}, "added_as_percent_of_the_clean": {"r²SCAN": -7, "PBEsol": -8, "LAK": -7, "PBEsol+SOC": -5}, "agreement": "All 4 methods with a value have it lower the resistance, by 5% to 8%.", "in_r²SCAN": {"guest's_neighbours_within_1.25_times_its_shortest_bonds_A": {"W": [2.15, 2.15, 2.16, 2.16, 2.17, 2.17]}, "widening_over_the_clean_boundary_A": 0.02, "grains'_slide_from_the_start_A": 0.0, "largest_change_in_a_distance_under_3.5_A_from_the_start_A": 0.01, "guest's_Bader_charge_e": -1.64}, "notes_on_the_results": {"doubts": ["In r²SCAN and PBEsol and LAK and PBEsol+SOC this cell or the clean one lacks the second, refined self-consistent run, so their difference is less sure."]}}, {"guests_per_nm2": 2.87, "guests'_spacing_along_their_rows_and_between_those_A": [4.5, 7.8], "doubts": ["Some of these results are doubtful; see the notes after them."], "results": {"r²SCAN": {"specific_resistance_fOhm_m2": 1.36, "conductance_per_fOhm_m2": 0.3928, "perfect_crystal's_ballistic_conductance_per_fOhm_m2": 0.845, "percent_of_channels_reflected": 53.5, "program's_estimate_of_the_k_sum's_error_in_the_conductance_percent": 0.6}, "PBEsol": {"specific_resistance_fOhm_m2": 1.28, "conductance_per_fOhm_m2": 0.4248, "perfect_crystal's_ballistic_conductance_per_fOhm_m2": 0.93, "percent_of_channels_reflected": 54.3, "program's_estimate_of_the_k_sum's_error_in_the_conductance_percent": 0.8}, "LAK": {"specific_resistance_fOhm_m2": 1.56, "conductance_per_fOhm_m2": 0.3431, "perfect_crystal's_ballistic_conductance_per_fOhm_m2": 0.736, "percent_of_channels_reflected": 53.4, "program's_estimate_of_the_k_sum's_error_in_the_conductance_percent": 0.6}, "PBEsol+SOC": {"specific_resistance_fOhm_m2": 1.43, "conductance_per_fOhm_m2": 0.3714, "perfect_crystal's_ballistic_conductance_per_fOhm_m2": 0.792, "percent_of_channels_reflected": 53.1, "program's_estimate_of_the_k_sum's_error_in_the_conductance_percent": 0.8}}, "clean_boundary's_specific_resistance_fOhm_m2": {"r²SCAN": 1.47, "PBEsol": 1.41, "LAK": 1.67, "PBEsol+SOC": 1.44}, "added_resistance_fOhm_m2": {"r²SCAN": -0.11, "PBEsol": -0.13, "LAK": -0.12, "PBEsol+SOC": -0.01}, "added_as_percent_of_the_clean": {"r²SCAN": -7, "PBEsol": -9, "LAK": -7, "PBEsol+SOC": -1}, "agreement": "The change is within our margin of 3% in some of the methods.", "in_r²SCAN": {"guest's_neighbours_within_1.25_times_its_shortest_bonds_A": {"W": [2.14, 2.14, 2.15, 2.15, 2.16, 2.21]}, "widening_over_the_clean_boundary_A": 0.03, "grains'_slide_from_the_start_A": 0.0, "largest_change_in_a_distance_under_3.5_A_from_the_start_A": 0.08, "guest's_Bader_charge_e": -1.64}, "notes_on_the_results": {"doubts": ["The methods differ by more than twofold on what the guest adds, so its size is unsettled.", "In r²SCAN and PBEsol and LAK and PBEsol+SOC this cell or the clean one lacks the second, refined self-consistent run, so their difference is less sure."]}}, {"guests_per_nm2": 5.75, "guests'_spacing_along_their_rows_and_between_those_A": [4.5, 3.9], "doubts": ["Some of these results are doubtful; see the notes after them."], "results": {"r²SCAN": {"specific_resistance_fOhm_m2": 2.0, "conductance_per_fOhm_m2": 0.3134, "perfect_crystal's_ballistic_conductance_per_fOhm_m2": 0.843, "percent_of_channels_reflected": 62.8, "program's_estimate_of_the_k_sum's_error_in_the_conductance_percent": 0.7}, "PBEsol": {"specific_resistance_fOhm_m2": 1.75, "conductance_per_fOhm_m2": 0.354, "perfect_crystal's_ballistic_conductance_per_fOhm_m2": 0.929, "percent_of_channels_reflected": 61.9, "program's_estimate_of_the_k_sum's_error_in_the_conductance_percent": 0.8}, "LAK": {"specific_resistance_fOhm_m2": 2.45, "conductance_per_fOhm_m2": 0.2624, "perfect_crystal's_ballistic_conductance_per_fOhm_m2": 0.736, "percent_of_channels_reflected": 64.4, "program's_estimate_of_the_k_sum's_error_in_the_conductance_percent": 0.7}, "PBEsol+SOC": {"specific_resistance_fOhm_m2": 2.17, "conductance_per_fOhm_m2": 0.2913, "perfect_crystal's_ballistic_conductance_per_fOhm_m2": 0.792, "percent_of_channels_reflected": 63.2, "program's_estimate_of_the_k_sum's_error_in_the_conductance_percent": 0.9}}, "clean_boundary's_specific_resistance_fOhm_m2": {"r²SCAN": 1.47, "PBEsol": 1.41, "LAK": 1.67, "PBEsol+SOC": 1.44}, "added_resistance_fOhm_m2": {"r²SCAN": 0.53, "PBEsol": 0.34, "LAK": 0.78, "PBEsol+SOC": 0.73}, "added_as_percent_of_the_clean": {"r²SCAN": 36, "PBEsol": 24, "LAK": 46, "PBEsol+SOC": 50}, "agreement": "All 4 methods with a value have it raise the resistance, by 24% to 50%.", "in_r²SCAN": {"guest's_neighbours_within_1.25_times_its_shortest_bonds_A": {"W": [2.12, 2.12, 2.16, 2.16, 2.25, 2.25]}, "widening_over_the_clean_boundary_A": 0.06, "grains'_slide_from_the_start_A": 0.01, "largest_change_in_a_distance_under_3.5_A_from_the_start_A": 0.12, "guest's_Bader_charge_e": -1.64}, "notes_on_the_results": {"doubts": ["The methods differ by more than twofold on what the guest adds, so its size is unsettled.", "In r²SCAN and PBEsol and LAK and PBEsol+SOC this cell or the clean one lacks the second, refined self-consistent run, so their difference is less sure."]}}], "the_boundary": {"about": "In r²SCAN, for the clean boundary in the periodic bicrystal. A bond joins atoms within 3.83 Å. An atom is disturbed if its neighbours lie, as a root mean square, over a tenth of the shortest bond from their places in either grain.", "lattice_constants_A": [3.169, 3.169, 3.169], "energy_J_m2": 2.584, "excess_volume_A3_per_A2": 0.36, "repeat's_area_A2": 17.4, "the_boundary's_plane_is": "a mirror", "disturbed_atoms_per_nm2": 28.7, "net_bonds_missing_per_nm2": 23.0, "shortest_distances_A": {"bicrystal": {"W–W": 2.49}, "bulk": {"W–W": 2.74}}}, "structure_at_5.75_guests_per_nm2": {"guest's_place_among_the_atoms_between_counted_from_0": 11, "repeat_in_the_plane_A": [[4.4816, 0.0, 0.0], [2.2408, 3.8812, 0.0]], "lower_crystal": {"fills_the_heights_below_A": 4.297, "vectors_A": [[2.2408, -3.8812, 0.0], [4.4816, 0.0, 0.0], [2.2408, -1.2937, 0.9148]], "atoms_A": [["W", 4.484, 2.588, 6.584]]}, "atoms_between_A": [["W", 2.244, 1.294, 4.75], ["W", 0.0, 0.002, 5.672], ["W", 4.483, 2.588, 6.577], ["W", 2.239, 1.297, 7.495], ["W", 0.0, 0.002, 8.417], ["W", 4.475, 2.593, 9.335], ["W", 2.237, 1.298, 10.216], ["W", -0.007, 0.006, 11.178], ["W", 4.478, 2.591, 12.172], ["W", 2.246, 1.292, 12.82], ["W", 4.337, 0.086, 14.12], ["C", 5.28, 2.129, 14.12], ["W", 2.247, 1.292, 15.42], ["W", 4.478, 2.591, 16.068], ["W", -0.007, 0.006, 17.062], ["W", 2.237, 1.298, 18.024], ["W", 4.475, 2.593, 18.905], ["W", 0.0, 0.002, 19.822], ["W", 2.238, 1.297, 20.744], ["W", 4.483, 2.589, 21.663], ["W", 0.0, 0.002, 22.567], ["W", 2.243, 1.294, 23.489]], "upper_crystal": {"fills_the_heights_above_A": 23.942, "vectors_A": [[-2.2408, 3.8812, 0.0], [-4.4816, 0.0, 0.0], [-2.2408, 1.2937, 0.9148]], "atoms_A": [["W", 2.243, 1.295, 20.74]]}}, "run_times": ["r²SCAN relaxation between two leads, in our DFT code, 2 runs (37 to 38 atoms): 25 to 120 s each on 16 vCPUs (AMD EPYC, AMD EPYC 9755).", "r²SCAN relaxation of a bicrystal and its third vector, in our DFT code, 2 runs (120 to 121 atoms): 61 to 202 s each on 32 vCPUs (AMD EPYC 9755).", "r²SCAN relaxation between two leads, in our DFT code, 2 runs (75 to 149 atoms): 181 to 679 s each on 32 vCPUs (Intel Xeon).", "r²SCAN transmission in our DFT code (213 atoms): 420 s on one H100.", "PBEsol transmission in our DFT code (213 atoms): 401 s on one H100.", "LAK transmission in our DFT code (213 atoms): 592 s on one H100.", "PBEsol+SOC transmission in our DFT code, 2 runs (107 to 213 atoms): 657 to 2,708 s each on one H100.", "r²SCAN transmission in our DFT code, 2 runs (53 to 54 atoms): 205 to 1,296 s each on 16 vCPUs (AMD EPYC).", "PBEsol transmission in our DFT code, 2 runs (53 to 54 atoms): 172 to 975 s each on 16 vCPUs (AMD EPYC).", "LAK transmission in our DFT code, 2 runs (53 to 54 atoms): 334 to 2,349 s each on 16 vCPUs (Intel Xeon, Intel Xeon 6975P-C).", "PBEsol+SOC transmission in our DFT code, 2 runs (53 to 54 atoms): 510 to 6,097 s each on 32 vCPUs (AMD EPYC 9755, Intel Xeon).", "r²SCAN relaxation of a bicrystal and its third vector, in our DFT code, 4 runs (30 to 61 atoms): 9 to 167 s each on 16 vCPUs (AMD EPYC, Intel Xeon, Intel Xeon Platinum 8488C).", "r²SCAN transmission in our DFT code (107 atoms): 2,992 s on 32 vCPUs (Intel Xeon).", "PBEsol transmission in our DFT code (107 atoms): 1,792 s on 32 vCPUs (Intel Xeon).", "LAK transmission in our DFT code (107 atoms): 5,268 s on 32 vCPUs (Intel Xeon)."]}